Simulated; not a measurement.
{"formula": "CsPb(CO3)F", "space_group": "P-6m2", "property": "Seebeck coefficient against doping and temperature", "of": {"carriers": "electrons"}, "method": {"name": "Boltzmann equation at a constant relaxation time, on r²SCAN's bands with spin–orbit coupling", "program": "The DFT code and BoltzTraP2 26.3.1", "known_error": "In our only tests with gaps over 1 eV in r²SCAN, on three oxides and TiCoSb, whose gaps reach 2.2 eV, it fell short of all 14 measured coefficients, typically by a third."}, "notes": ["BoltzTraP2 interpolated the bands from 97 k-points that symmetry leaves distinct, and misses further points near the edges by about 1 meV.", "Each mass is that of one parabolic band with as many electrons and the same conductivity or Seebeck coefficient.", "The values without an axis are for grains of all orientations side by side.", "While one sign of carrier conducts, the coefficient depends on how the relaxation time changes with energy, and not on its length. The second set of values has scattering in proportion to the density of states, which in doped crystals missed measurements by more, nearly always falling short, and sometimes had the wrong sign.", "Doping only moves the Fermi level in the static crystal's bands, which is crude at 10²¹ per cm³. Phonon drag and polarons are left out, and whether the crystal can be so doped or so heated isn't calculated.", "The remaining notes are on the crystal's structure and ground state.", "The gap in r²SCAN is typically 20 to 30% too narrow, by our tests.", "With spin–orbit coupling a gap in r²SCAN is usually too narrow, so it needn't be nearer the real one than the gap without."], "caution": "Some of these results are doubtful; see the notes after them.", "values": {"net_doping_per_cm3": [1e+18, 1e+19, 1e+20, 1e+21], "seebeck_coefficient_microvolt_per_K": {"300 K": [-532, -336, -156, -50], "600 K": [-631, -434, -243, -99], "900 K": [-693, -495, -301, -134]}, "seebeck_coefficient_with_scattering_by_density_of_states_microvolt_per_K": {"300 K": [-470, -276, -108, -12], "600 K": [-567, -370, -182, -44], "900 K": [-625, -427, -235, -81]}, "seebeck_coefficient_by_axis_microvolt_per_K": {"a": {"300 K": [-534, -338, -157, -32], "600 K": [-621, -423, -230, -62], "900 K": [-666, -468, -272, -91]}, "c": {"300 K": [-531, -335, -155, -58], "600 K": [-637, -440, -250, -114], "900 K": [-706, -508, -315, -149]}}, "conductivity_over_relaxation_time_1e18_per_ohm_m_s": {"300 K": [0.028, 0.28, 2.7, 22], "600 K": [0.026, 0.26, 2.5, 22], "900 K": [0.024, 0.24, 2.3, 21]}, "conductivity_over_relaxation_time_by_axis_1e18_per_ohm_m_s": {"a": {"300 K": [0.015, 0.15, 1.5, 11], "600 K": [0.013, 0.13, 1.3, 9.4], "900 K": [0.011, 0.11, 1.1, 8.0]}, "c": {"300 K": [0.054, 0.54, 5.2, 46], "600 K": [0.05, 0.5, 4.9, 47], "900 K": [0.048, 0.48, 4.8, 46]}}, "fermi_level_above_the_conduction_band_bottom_eV": {"300 K": [-0.09, -0.03, 0.05, 0.23], "600 K": [-0.25, -0.13, 0.0, 0.21], "900 K": [-0.43, -0.25, -0.06, 0.19]}, "conductivity_mass_in_electron_masses": {"300 K": [1.0, 1.0, 1.0, 1.3], "600 K": [1.1, 1.1, 1.1, 1.3], "900 K": [1.2, 1.2, 1.2, 1.4]}, "seebeck_mass_in_electron_masses": {"300 K": [1.3, 1.4, 1.4, 1.7], "600 K": [1.5, 1.5, 1.5, 1.8], "900 K": [1.6, 1.6, 1.6, 1.7]}, "highest_power_factor_over_relaxation_time_1e10_W_per_m_K2_s": {"300 K": 6.7, "600 K": 21, "900 K": 38}, "doping_at_that_power_factor_per_cm3": {"300 K": 1e+20, "600 K": 1e+21, "900 K": 1e+21}, "seebeck_coefficient_at_that_power_factor_microvolt_per_K": {"300 K": -131, "600 K": -99, "900 K": -134}, "with_a_coefficient_of_at_least_100_microvolt_per_K": {"highest_power_factor_over_relaxation_time_1e10_W_per_m_K2_s": {"600 K": 21}, "doping_at_that_power_factor_per_cm3": {"600 K": 1e+21}, "seebeck_coefficient_at_that_power_factor_microvolt_per_K": {"600 K": -101}}, "gap_of_these_bands_eV": 3.27}, "structure": {"cell": {"a": 5.414, "c": 4.985}, "sites": [["Cs", "1a", 0, 0, 0], ["Pb", "1d", "1/3", "2/3", 0.5], ["C", "1f", "2/3", "1/3", 0.5], ["O", "3k", 0.8041, 0.1959, 0.5], ["F", "1c", "1/3", "2/3", 0]], "relaxed_in": "r²SCAN", "starting_structure": "a measured one from the Crystallography Open Database"}, "ground_state": {"method": "r²SCAN", "program": "dft", "energy_above_hull_meV_per_atom": 0, "magnetic_order": "none"}, "notes_on_the_results": {"notes": ["The bands have a gap of 3.27 eV, against a gap of 3.98 eV without spin–orbit coupling.", "Within 0.3 eV of their bottom, the conduction bands have minima at H (2 valleys, in one spin–orbit branch). Valleys with a barrier of under 15 meV between them count as one. Where the coupling parts the spins, a valley that is named for a point may lie beside it.", "The highest power factor is sought among the dopings of 10¹⁷ to 10²¹ per cm³ that give the coefficient the carriers' own sign, and leave the Fermi level within 0.5 eV of the gap. At 600 and 900 K it is still rising at one of those limits. At 600 K its coefficient is under 100 μV/K in size, so the carriers' own conduction of heat would leave a poor thermoelectric."]}, "run_times": {"this_property": ["r²SCAN+SOC single point with band energies, 2 runs (7 atoms, 5×5×5 k-mesh): 8 s (bands at 40 k-points) and 12 s (bands at 76 k-points) on 16 vCPUs (AMD EPYC).", "r²SCAN+SOC single point with band energies (7 atoms, 5×5×5 k-mesh, bands at 5 k-points): 10 s on 4 vCPUs (AMD EPYC).", "BoltzTraP2, band interpolation and Boltzmann transport (7 atoms, 6 bands, 97 irreducible k-points): 7 s on 4 vCPUs (Intel Xeon).", "BoltzTraP2, band interpolation and search for valleys (7 atoms, 6 bands, 97 irreducible k-points): 3 s on 4 vCPUs (Intel Xeon).", "Together these used 6.7 vCPU-minutes."]}}